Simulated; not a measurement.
{"material": "R-3c Ga₂O₃(0001) on Fm-3m Ag(111)", "what": "A dielectric film's permittivity, and the inverse capacitance of its ideal interface, calculated in r²SCAN+rVV10", "check_against_measurements": "The interface capacitance from this method failed its check against measurements, so it is only an ideal, abrupt interface's and shouldn't be taken for a real device's. On six measured capacitors it did worse than guessing, being about 60 m²/F too low for two of amorphous Al₂O₃, for which sapphire stood in, and from 7 too low to 9 too high for the others. The permittivities were far better than guessing, but also missed the bars that were set beforehand: the static one through a few crystals with soft modes, and the electronic one narrowly.", "cell": {"method": "Both lattices are from r²SCAN+rVV10 in VASP, and the electrode is strained to fit the film. This is the pair's smallest fit, whose faces needn't be those that would grow. The learned potential PET-MAD, with D3's dispersion, relaxed 32 placings and chose the endings and how the two lie. r²SCAN+rVV10 in our DFT code then relaxed the stack to 0.01 eV/Å, within any symmetry that it nearly had, and with the electrode's last 3 Å held where that potential left it. The DFT runs have no spin. It wasn't searched for unstable modes, and nothing tests whether the two would react.", "film": {"bulk_lattice_lengths_A": [4.985, 4.985, 13.421], "atoms": 50, "thickness_between_outer_atoms_A": 20.6, "plane_at_the_interface_before_relaxing": "1 Ga"}, "electrode": {"bulk_lattice_lengths_A": [4.083, 4.083, 4.083], "atoms": 15, "thickness_between_outer_atoms_A": 9.4, "plane_at_the_interface_before_relaxing": "3 Ag", "strain_in_the_plane": "−0.3% and −0.3%"}, "shortest_distance_across": "2.60 Å, from the electrode's Ag to the film's O"}, "definitions": "The permittivity is along the film's normal. For a film of thickness t, 1/C per area is t/(ε ε₀) plus this one interface's inverse capacitance, and a capacitor's other interface adds its own. t counts from where the film would begin if all its atoms had the density of its middle, and each Å by which that plane is moved into the film adds 11.29/ε m²/F. A negative value only means that the film acts thinner than t. The added oxide thickness is the same quantity in Å of SiO₂. The electrode's imperfect screening is included. A small part of that, the Fermi level's rise within its bands, was worked out from its levels outside the program. Here t counts from 1.50 Å above the electrode's highest atom. Our DFT code's own output counts t from the input's dielectric_boundary, midway between the two sides, and lacks that small part, so it prints another value.", "with_relaxed_ions": {"method": "r²SCAN+rVV10, on 6×6 k-points with 0.15 eV of Gaussian smearing. A charged sheet over the film draws in 3×10¹² electrons per cm², and the values come from a straight line through the potential's change in the film. The ions relax in its field, at 0 K, with the film free along its normal and in shear but clamped in its plane. Constant forces cancel those that the first relaxation left.", "program": "Our DFT code (PAW, 500 eV)", "known_error": "The permittivity was a median of 4% from measurements at room temperature, on 39 crystals, but four of the five measured above 30 came out 18 to 110% too high. The inverse capacitance failed its check, and in trials on about 40 stacks a thicker film, a tighter relaxation or an electrode's finer k-mesh moved it by up to 0.8 m²/F, but for one that then fell into another structure.", "warnings": ["Some of these results are doubtful; see the notes after them."], "errors_from_the_lines_bend_and_any_leak_alone": {"permittivity": 0.5, "inverse_capacitance_m2_per_F": 0.2}, "static_permittivity": 17.8, "inverse_interface_capacitance_m2_per_F": -1.6, "added_oxide_thickness_A": -0.5, "notes_on_the_results": {"warnings": ["The gate stack's results may be inaccurate because the permittivity varies by 2.5% near the middle of the film. Use a thicker film of one material."]}}, "with_frozen_ions": {"method": "r²SCAN+rVV10, on 6×6 k-points with 0.15 eV of Gaussian smearing. A charged sheet over the film draws in 3×10¹² electrons per cm², and the values come from a straight line through the potential's change in the film. The ions are frozen.", "program": "Our DFT code (PAW, 500 eV)", "known_error": "The permittivity was 5% too high on average, against 36 measured crystals. This inverse capacitance wasn't compared with measurements. A k-mesh twice as fine moved it by up to 0.3 m²/F on ten electrodes. VASP repeated it within 0.5 on five of the six stacks that had a value in both codes.", "errors_from_the_lines_bend_and_any_leak_alone": {"permittivity": 0.02, "inverse_capacitance_m2_per_F": 0.2}, "electronic_permittivity": 3.95, "inverse_interface_capacitance_m2_per_F": -1.8, "added_oxide_thickness_A": -0.6}, "bulk_crystal": {"method": "The dielectric response of the film's bulk crystal in r²SCAN+rVV10, along the film's normal, at 0 K and in a fixed cell", "program": "our DFT code", "known_error": "Against measurements, the electronic value was 5% too high on average (41 crystals). The static one was a median of 5% off (43), but up to 60% too high where a mode is soft, and over three times too high in rutile.", "pressure_at_this_lattice_GPa": -1.2, "static_permittivity": 17.9, "electronic_permittivity": 3.95}, "structure": {"about": "As relaxed above. The first 50 atoms are the film's.", "cell_in_the_plane_A": [[4.985, 0.0], [-2.493, 4.318]], "symbols": "Ga O O O Ga Ga O O O Ga Ga O O O Ga Ga O O O Ga Ga O O O Ga Ga O O O Ga Ga O O O Ga Ga O O O Ga Ga O O O Ga Ga O O O Ga Ag Ag Ag Ag Ag Ag Ag Ag Ag Ag Ag Ag Ag Ag Ag", "positions_A": "2.50 4.32 38.20; 1.77 0.06 38.11; 4.05 1.50 38.11; 1.66 2.76 38.11; 0.00 2.88 37.23; 2.50 1.44 36.87; 0.77 4.22 35.87; -1.54 2.88 35.87; 0.78 1.54 35.87; 4.99 0.00 35.00; 0.00 2.88 34.46; 1.73 3.01 33.62; -0.97 4.31 33.62; 4.24 1.32 33.62; 2.50 1.44 32.82; 2.50 4.32 32.20; 3.25 2.75 31.40; 0.98 1.44 31.40; 3.25 0.13 31.40; 0.00 2.88 30.58; 2.50 1.44 29.98; -0.75 1.57 29.17; 1.52 2.88 29.17; -0.75 4.19 29.17; 2.50 4.32 28.35; 0.00 2.88 27.75; 0.76 1.31 26.93; 0.98 4.32 26.93; 3.25 3.01 26.93; 2.50 1.44 26.12; 2.50 4.32 25.52; 1.74 0.13 24.70; 4.01 1.44 24.70; 1.74 2.75 24.70; 0.00 2.88 23.89; 2.50 1.44 23.28; 0.76 4.19 22.48; -1.51 2.88 22.48; 0.75 1.57 22.48; 0.00 0.00 21.67; 0.00 2.88 21.07; 1.74 2.98 20.24; 1.54 0.01 20.24; 4.21 1.33 20.24; 2.50 1.44 19.26; -2.49 4.32 18.92; 3.22 2.82 18.00; 0.94 1.38 18.00; 3.33 0.12 18.00; 0.00 2.88 17.58; -0.83 1.44 6.00; 0.83 1.44 8.37; 0.00 0.00 10.71; -0.83 1.43 13.07; 0.84 1.44 15.40; 1.66 2.88 6.00; -1.66 2.88 8.37; 2.50 1.44 10.72; 1.67 2.88 13.07; -1.66 2.88 15.40; 1.66 0.00 6.00; 3.33 0.00 8.37; 0.00 2.88 10.72; 1.66 0.01 13.07; 3.33 0.01 15.40"}, "run_times": ["structure search with the learned potential PET-MAD and D3 (65 atoms): 222 s on 16 vCPUs (AMD EPYC).", "r²SCAN+rVV10 relaxation of the stack in our DFT code (65 atoms): 121 s on 16 vCPUs (AMD EPYC).", "r²SCAN+rVV10 gating of the stack with frozen ions in our DFT code (65 atoms): 198 s on 16 vCPUs (AMD EPYC).", "r²SCAN+rVV10 gating of the stack with relaxed ions in our DFT code (65 atoms): 726 s on 16 vCPUs (AMD EPYC).", "r²SCAN+rVV10 dielectric response of the bulk crystal in our DFT code (10 atoms): 63 s on 16 vCPUs (AMD EPYC)."]}